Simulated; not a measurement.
{"formula": "AgBiW2O8", "space_group": "I-4", "property": "refractive index and optical absorption", "method": {"name": "r²SCAN with spin–orbit coupling, by independent particles, with the shift that would give HSE06's gap without the coupling, and without excitons, local fields or phonons", "program": "dft", "known_error": "In our tests it missed 15 measured gaps of compounds of Tl, Pb or Bi by 0.4 eV on average, mostly too low, and eight refractive indices were 4% too high."}, "notes": ["Each transition is smeared by 0.1 eV, which limits how well an onset is placed.", "The onsets share the error of HSE06's gap. In our tests on 25 oxides of early transition metals to which it gave 2 to 4 eV, HSE06 missed the measured gap, mostly an edge of absorption, by 0.4 eV on average, and was usually too wide.", "The remaining notes are on the crystal's structure and ground state.", "r²SCAN puts Cu's and Ag's filled d levels too high, so such a compound's gap is typically 0.8 to 1.5 eV too narrow, and can close.", "With spin–orbit coupling a gap in r²SCAN is usually too narrow, so it needn't be nearer the real one than the gap without."], "values": {"refractive_index_at_long_wavelengths": 2.24, "electronic_permittivity": 5.02, "refractive_index_at_589_nm": 2.32, "refractive_index_at_589_nm_by_polarisation": {"across c": 2.35, "along c": 2.26}, "birefringence_at_long_wavelengths": 0.075, "birefringence_at_589_nm": 0.093, "abbe_number": 20, "onset_of_direct_absorption_at_1_per_μm_eV": 3.39, "onset_above_band_gap_eV": 0.14, "onset_of_direct_absorption_at_10_per_μm_eV": 4.46, "direct_absorption_at_589_nm_per_μm": 0, "efficiency_of_an_ideal_solar_cell_0.5_μm_thick_by_direct_absorption_percent": 1.7}, "structure": {"cell": {"a": 5.311, "c": 11.467}, "sites": [["Ag", "2a", 0, 0, 0], ["Bi", "2c", 0, 0.5, 0.25], ["W", "2b", 0, 0, 0.5], ["W", "2d", 0, 0.5, 0.75], ["O", "8g", 0.1457, 0.237, 0.4116], ["O", "8g", 0.1592, 0.7371, 0.8331]], "relaxed_in": "r²SCAN", "starting_structure": "a calculated one from the Open Quantum Materials Database"}, "ground_state": {"method": "r²SCAN", "program": "dft", "energy_above_hull_meV_per_atom": 11, "magnetic_order": "none"}, "notes_on_the_results": {"notes": ["Every transition is moved up by 1.15 eV, which without the coupling would make the least direct gap 4.00 eV, as in HSE06. The coupling narrows r²SCAN's least direct gap by 0.65 eV, to 2.20 eV, which the shift makes 3.35 eV. It narrows r²SCAN's band gap by 0.63 eV, and the same change turns the 3.88 eV in HSE06 into 3.25 eV.", "Some polarisation reaches 1 per μm at 3.37 eV, and at 3.52 eV all of them do, a spread of 0.15 eV. By axis, it is first reached at 3.37 eV across c and 3.52 eV along c.", "Up to 10 eV, the mean ε₂, smoothed by 0.1 eV, has peaks of 0.90 at 3.9 eV, 4.9 at 6.0 eV and 6.0 at 7.0 eV.", "Without the coupling, by the same functional and shift, absorption would reach 1 per μm at 4.00 eV, which is 0.12 eV above its band gap of 3.88 eV; the spread between polarisations would be 0.15 eV; the index at 589 nm would be 2.28; the Abbe number would be 24.5; a film's efficiency would be 0.0%.", "The remaining notes are on the crystal's structure and ground state.", "The crystal lies 11 meV per atom above another structure of this formula, one from the Materials Project in space group C2/m."]}, "run_times": {"this_property": ["r²SCAN single point (12 atoms, 75 k-points): 7 s on 4 vCPUs (AMD EPYC).", "HSE06 single point with band energies (12 atoms, 75 k-points, bands at 8 k-points): 22 s on 16 vCPUs (AMD EPYC).", "r²SCAN+SOC single point with band energies (12 atoms, 75 k-points, with a search for the band edges over many further k-points): 15 s on 16 vCPUs (AMD EPYC).", "r²SCAN+SOC single point with independent-particle optics (12 atoms, 75 k-points, 4,800-point k-mesh for the optics, 202 bands): 9.4 min on 16 vCPUs (AMD EPYC).", "r²SCAN single point with independent-particle optics (12 atoms, 75 k-points, 4,800-point k-mesh for the optics, 101 bands): 85 s on 16 vCPUs (AMD EPYC).", "r²SCAN single point with independent-particle optics (12 atoms, 128 k-points, 101 bands, k·p interpolation between the k-points): 56 s on 4 vCPUs (AMD EPYC).", "Together these used 3.1 vCPU-hours."]}}